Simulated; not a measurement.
{"formula": "Ta5Fe4P4", "space_group": "I4/m", "property": "magnetic moments under pressure", "method": {"name": "r²SCAN, from cells of slightly less and more volume with the shape and atoms relaxed, at 0 K", "program": "dft", "known_error": "In our tests of r²SCAN on three strongly magnetic metals, the net moment's fall with pressure was within 12% of the measured one in two of them, but three times too small in YFe₂, and in 29 crystals whose d ln m/d ln V was 1 or more, another meta-GGA found no magnetic order in half, and typically differed by a factor of two in the rest."}, "notes": ["The values leave out spin–orbit coupling.", "The remaining notes are on the crystal's structure and ground state.", "r²SCAN puts the magnetic metals Cr, Fe and Co too low in energy beside many of their compounds, so one that has been made can seem unstable, most of all where that element is among its competing phases.", "r²SCAN can give a metal moments that are too large, or that the real one lacks, and can choose the wrong order."], "caution": "Some of these results are doubtful; see the notes after them.", "structure": {"cell": {"a": 9.993, "c": 3.492}, "sites": [["Ta", "2a", 0, 0, 0], ["Ta", "8h", 0.3032, 0.3685, 0], ["Fe", "8h", 0.1046, 0.5819, 0], ["P", "8h", 0.0556, 0.2544, 0]], "relaxed_in": "r²SCAN", "starting_structure": "a guess, made by putting other elements into another crystal's structure, and relaxing or resizing it with learned potentials"}, "values": {"log_moment_slope_with_log_volume": 2.15, "hydrostatic_bulk_modulus_GPa": 206}, "ground_state": {"method": "r²SCAN", "program": "dft", "energy_above_hull_meV_per_atom": 29, "magnetic_order": "antiferromagnetic"}, "notes_on_the_results": {"notes": ["With 2% less and more volume (steps of 0.02 in ln V), and the shape and atoms relaxed, in the same magnetic order, the pressure changes by +4.23 and −4.00 GPa, which is a bulk modulus of 206 GPa. Each 1% of volume changes a by 0.46% and c by 0.09%.", "The integral of the spin density's size, which is 0.79 μB per atom, changes by −4.65% when squeezed and by +3.93% when stretched, so d ln m/d ln V is 2.15.", "Its elastic constants didn't settle whether the structure is mechanically stable, and these results are for it with its symmetry kept."]}, "run_times": {"this_property": ["r²SCAN relaxation in a fixed cell, 7 runs (26 atoms, 252 k-points, spin-polarised): from 32 s (3 steps) to 1.8 min (4 steps) on 16 vCPUs, summing to 7.4 min."]}}